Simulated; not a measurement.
{"formula": "RbK2CrF8", "space_group": "P2/m", "property": "magnetocrystalline anisotropy and orbital moments", "method": {"name": "r²SCAN with spin–orbit coupling, by second variation with a local stand-in for r²SCAN's exchange–correlation kernel in the spins' response", "program": "dft", "known_error": "Our tests hardly cover such a crystal, and so don't give its error."}, "notes": ["Orbital moments are means over a site's atoms, within atomic spheres, in second variation, and positive where parallel to the atom's spin.", "The finest k-mesh has 384 points, with 212 empty bands and a smearing of 0.05 eV.", "The anisotropy is for 0 K, and includes the dipolar energy. We haven't tested the orbital moments against measurements.", "An element's sites are numbered as they come in the structure.", "The remaining notes are on the crystal's structure and ground state.", "In our tests on five chlorides and bromides, the gap in r²SCAN with a U was up to 1.5 eV too narrow. We have tested no fluoride, whose gap may be several eV too narrow.", "r²SCAN+U can choose the wrong magnetic order, or give one to a crystal that really has none."], "caution": "Some of these results are doubtful; see the notes after them.", "structure": {"cell": {"a": 4.718, "b": 5.436, "c": 7.862, "beta": 103.73}, "sites": [["Rb", "1a", 0, 0, 0], ["K", "2n", 0.3888, 0.5, 0.6914], ["Cr", "1c", 0, 0, 0.5], ["F", "2m", 0.3069, 0, 0.7005], ["F", "2n", 0.2875, 0.5, 0.9978], ["F", "4o", 0.1702, 0.2374, 0.3964]], "relaxed_in": "r²SCAN+U (U = 1 eV on Cr)", "starting_structure": "a calculated one from the Alexandria database"}, "values": {"anisotropy_constant_MJ_per_m3": 0.0051, "anisotropy_energy_meV_per_magnetic_atom": 0.0062, "hard_axis": "[1 −0.01 0.52]", "direction_is_clear_of_the_known_error": false, "orbital_moments_μB": {"spins along [1 0.02 −0.76]": {"Cr": -0.048, "F2": 0.002}, "spins along [0 1 0.01]": {"Cr": -0.049, "F2": 0.005}}}, "ground_state": {"method": "r²SCAN+U", "program": "dft", "energy_above_hull_meV_per_atom": 24, "magnetic_order": "antiferromagnetic"}, "notes_on_the_results": {"notes": ["In the calculated order, spins are opposed in all of the Cr–Cr pairs at 4.72 Å and in all at 5.44 Å. The real crystal's pattern can be another.", "These values may be far off, even in sign, since it is an insulator whose Cr has 2 of one spin's d orbitals, and none of the other's, over 80% full.", "Spin–orbit coupling is added to the collinear state by second variation. In r²SCAN the spin moments within atomic spheres are Cr ±1.60, F1 ±0.04, F2 ±0.47 μB. This calculation leaves out the U, so its moments and gap differ from the ground state's. The magnetic atoms are taken to be those of Cr. Without spin–orbit coupling, and on a rough k-mesh, the gap is about 0.9 eV.", "The easiest direction comes out as [1 0.02 −0.76]. Spins along [0 1 0.01] cost 0.0062 meV per magnetic atom more, and along [1 −0.01 0.52], the hardest, 0.3029. The barrier between the first two is K = 0.0051 MJ/m³. K is less than semilocal functionals usually miss by in an insulator, so which direction is easier isn't settled.", "In meV per magnetic atom, the energy along [0 1 0.01] less that along [1 0.02 −0.76] is made of +0.0047 from spin–orbit coupling in second variation and +0.0015 from the dipolar fields of every atom's moment, an anion's too (without a sample's shape). Half the change in each element's spin–orbit energy is Rb +0.0009, K −0.0004, Cr −0.0021, F +0.0064. That splits what two elements cause together equally between them, and would add up to the first part if second order were exact.", "The remaining notes are on the crystal's structure and ground state.", "The crystal's relaxation began in space group P-1 with 12 atoms in the primitive cell, and ended within 0.03 Å of the higher symmetry of space group P2/m."]}, "run_times": {"this_property": ["r²SCAN single point with force-theorem magnetic anisotropy, 3 runs (24 atoms, spin-polarised): from 75 s (36 k-points) to 9.3 min (48 k-points, 384-point k-mesh for the non-self-consistent bands) on 16 vCPUs (Intel Xeon), summing to 12 min.", "pymatgen, Ewald sums of magnetic dipoles: 1 s on 4 vCPUs (AMD EPYC).", "Together these used 3.3 vCPU-hours."]}}